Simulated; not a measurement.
{"formula": "Sc8CS3", "space_group": "R-3m", "property": "electric field gradients and quadrupole couplings", "method": {"name": "r²SCAN", "program": "dft", "known_error": "In our tests on 74 crystals, 83 quadrupole couplings of various elements lay typically 10% from the measured ones, and within 25% four times in five, though small ones can be far off."}, "notes": ["The gradients are for atoms at rest. Vzz is the tensor's principal value of largest size. A coupling is the size of eQVzz/h, for the isotope's tabulated quadrupole moment Q (Stone, IAEA, INDC(NDS)-0833, 2021). A site's number counts its element's sites in the structure's order."], "caution": "Some of these results are doubtful; see the notes after them.", "values": {"sites": {"Sc1": {"Vzz_1e21_V_per_m2": -0.88, "asymmetry": 0.0, "Vzz_axis": "along c", "isotope": "45Sc", "quadrupole_coupling_size_MHz": 4.68, "highest_NQR_line_MHz": 1.0}, "Sc2": {"Vzz_1e21_V_per_m2": 1.97, "asymmetry": 0.97, "Vzz_axis": "at right angles to c", "isotope": "45Sc", "quadrupole_coupling_size_MHz": 10.5, "highest_NQR_line_MHz": 2.02}, "C": {"Vzz_1e21_V_per_m2": 0.17, "asymmetry": 0.0}, "S": {"Vzz_1e21_V_per_m2": 1.72, "asymmetry": 0.86, "isotope": "33S", "quadrupole_coupling_size_MHz": 2.88, "highest_NQR_line_MHz": 1.61}}}, "structure": {"cell": {"a": 7.068, "c": 16.648}, "sites": [["Sc", "6c", 0, 0, 0.2466], ["Sc", "18h", 0.1494, 0.8506, 0.0826], ["C", "3a", 0, 0, 0], ["S", "9e", 0.5, 0, 0]], "relaxed_in": "r²SCAN", "starting_structure": "a calculated one from the Alexandria database"}, "ground_state": {"method": "r²SCAN", "program": "dft", "energy_above_hull_meV_per_atom": 49, "magnetic_order": "none"}, "notes_on_the_results": {"notes": ["At C and S, a coarser mesh of k-points may change the gradient by up to a quarter, or by 0.04 × 10²¹ V/m² where it is small.", "Where the asymmetry is near 1, Vzz's sign and axis say little."]}, "run_times": {"this_property": ["r²SCAN single point with electric field gradients (12 atoms, 1,024 k-points): 11 s on 16 vCPUs (AMD EPYC).", "r²SCAN single point with electric field gradients (12 atoms, 7×7×7 k-mesh): 15 s on 4 vCPUs (AMD EPYC).", "Together these used 3.9 vCPU-minutes."]}}